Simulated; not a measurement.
{"series": "Core levels after a step on several surfaces: BCl₃ dissociates at its bond to Cl", "what_changes": "the surface", "about": "These values are gathered from the members' own records, and the series may have further members that aren't given here. A pair of members is compared in the methods that have both. The methods disagree on it if two put it in opposite orders, each by more than any stated margin, and it's otherwise too close to tell if one is within that margin. Signs are counted likewise. A percentage is null where the mean size is within the margin. Agreement between methods doesn't show that they're right.", "quantities": [{"quantity": "B 1s binding energy from the Fermi level, in eV", "methods_and_checks": ["Plane-wave PAW DFT in VASP 6.6.1, as the difference of total energies with and without a core hole, corrected on a surface for the hole's periodic images. Each functional takes the same structure, which r²SCAN+rVV10 in our DFT code relaxed, mostly from a learned potential's proposal. Each element's binding energies are tied to one measured line, so the functionals' agreement on their size shows little, and it's their changes between members that test them. The runs have a frozen core, and on our test molecules r²SCAN's 2p shifts of Al, Si, P and S were on average 6 to 7% larger than all-electron PySCF's, by up to 0.6 eV, and some metals' were off by as large a share or more. A small shift whose initial- and final-state parts nearly cancel can be off by a larger one. A member with unlike atoms of an element gives the sort that its note names. Unless the quantity names an element, that atom can be of another element from one member to the next, as the one that binds comes first. Outside metals each face has its own zero, its vacuum level, so a change of binding energy between faces includes that of their potentials, and spectra wouldn't show it as it stands. Members can differ in their site and coverage, and their own records have the known errors."], "members": [{"member": "bare Al(111)", "note": "1s of B in BCl2, bonded to 2 Cl, and to 2 Al of the surface; its sort is unchecked against measurements", "r²SCAN": 189.5, "RPBE": 189.89, "PBEsol": 189.94}, {"member": "bare Co(0001)", "note": "1s of B in BCl2, bonded to 2 Cl, and to 3 Co of the surface; its sort is unchecked against measurements", "r²SCAN": 190.23, "RPBE": 190.59, "PBEsol": 190.58}, {"member": "bare Cu(111)", "note": "1s of B in BCl2, bonded to 2 Cl, and to 3 Cu of the surface; its sort is unchecked against measurements", "r²SCAN": 190.24, "RPBE": 190.56, "PBEsol": 190.6}, {"member": "bare Ir(111)", "note": "1s of B in BCl2, bonded to 2 Cl, and to 2 Ir of the surface; its sort is unchecked against measurements", "r²SCAN": 189.89, "RPBE": 190.23, "PBEsol": 190.21}, {"member": "bare Mo(110)", "note": "1s of B in BCl2, bonded to 2 Cl, and to 3 Mo of the surface; its sort is unchecked against measurements", "r²SCAN": 189.66, "RPBE": 190.04, "PBEsol": 190.04}, {"member": "bare Pt(111)", "note": "1s of B in BCl2, bonded to 2 Cl, and to 2 Pt of the surface; its own record has a doubt; its sort is unchecked against measurements", "r²SCAN": 190.17, "RPBE": 190.5, "PBEsol": 190.46}, {"member": "bare Ru(0001)", "note": "1s of B in BCl2, bonded to 2 Cl, and to 3 Ru of the surface; its sort is unchecked against measurements", "r²SCAN": 190.09, "RPBE": 190.41, "PBEsol": 190.39}, {"member": "bare Ta(110)", "note": "1s of B in BCl2, bonded to 2 Cl, and to 3 Ta of the surface; its sort is unchecked against measurements", "r²SCAN": 189.51, "RPBE": 189.86, "PBEsol": 189.89}, {"member": "bare TiN(100)", "note": "1s of B in BCl2, bonded to 2 Cl, and to N and Ti of the surface; its sort is unchecked against measurements", "r²SCAN": 190.45, "RPBE": 190.71, "PBEsol": 190.7}, {"member": "bare W(110)", "note": "1s of B in BCl2, bonded to 2 Cl, and to 3 W of the surface; its sort is unchecked against measurements", "r²SCAN": 189.67, "RPBE": 190.04, "PBEsol": 190.05}], "agreement": {"margin": 0.1, "all methods": {"on_each_member's_sign": {"agree": 10, "disagree": 0}, "on_each_pair's_order": {"agree": 37, "disagree": 0, "too_close_to_tell": 8}}, "RPBE against r²SCAN": {"on_each_member's_sign": {"agree": 10, "disagree": 0}, "on_each_pair's_order": {"agree": 39, "disagree": 0, "too_close_to_tell": 6}, "mean_difference": 0.342, "mean_absolute_difference_as_percent_of_the_mean_size": 0.2, "mean_absolute_difference_in_changes_between_members_as_percent_of_their_mean_size": 10.7}, "PBEsol against r²SCAN": {"on_each_member's_sign": {"agree": 10, "disagree": 0}, "on_each_pair's_order": {"agree": 37, "disagree": 0, "too_close_to_tell": 8}, "mean_difference": 0.345, "mean_absolute_difference_as_percent_of_the_mean_size": 0.2, "mean_absolute_difference_in_changes_between_members_as_percent_of_their_mean_size": 16.1}}}, {"quantity": "Cl 2p3/2 binding energy from the Fermi level, in eV", "methods_and_checks": ["Plane-wave PAW DFT in VASP 6.6.1, as the difference of total energies with and without a core hole, corrected on a surface for the hole's periodic images. Each functional takes the same structure, which r²SCAN+rVV10 in our DFT code relaxed, mostly from a learned potential's proposal. Each element's binding energies are tied to one measured line, so the functionals' agreement on their size shows little, and it's their changes between members that test them. The runs have a frozen core, and on our test molecules r²SCAN's 2p shifts of Al, Si, P and S were on average 6 to 7% larger than all-electron PySCF's, by up to 0.6 eV, and some metals' were off by as large a share or more. A small shift whose initial- and final-state parts nearly cancel can be off by a larger one. A member with unlike atoms of an element gives the sort that its note names. Unless the quantity names an element, that atom can be of another element from one member to the next, as the one that binds comes first. Outside metals each face has its own zero, its vacuum level, so a change of binding energy between faces includes that of their potentials, and spectra wouldn't show it as it stands. Members can differ in their site and coverage, and their own records have the known errors."], "members": [{"member": "bare Al(111)", "note": "2p3/2 of Cl in BCl2, bonded to B, and to Al of the surface; its sort is unchecked against measurements", "r²SCAN": 199.43, "RPBE": 199.45, "PBEsol": 199.51}, {"member": "bare Co(0001)", "note": "2p3/2 of Cl, bonded to 3 Co of the surface; its sort is unchecked against measurements", "r²SCAN": 198.68, "RPBE": 198.75, "PBEsol": 198.78}, {"member": "bare Cu(111)", "note": "2p3/2 of Cl, bonded to 3 Cu of the surface; its sort is unchecked against measurements", "r²SCAN": 198.36, "RPBE": 198.42, "PBEsol": 198.43}, {"member": "bare Ir(111)", "note": "2p3/2 of Cl, bonded to 3 Ir of the surface; its sort is unchecked against measurements", "r²SCAN": 198.74, "RPBE": 198.84, "PBEsol": 198.89}, {"member": "bare Mo(110)", "note": "2p3/2 of Cl, bonded to 3 Mo of the surface; its sort is unchecked against measurements", "r²SCAN": 199.41, "RPBE": 199.44, "PBEsol": 199.47}, {"member": "bare Pt(111)", "note": "2p3/2 of Cl, bonded to 3 Pt of the surface; its own record has a doubt; its sort is unchecked against measurements", "r²SCAN": 198.44, "RPBE": 198.55, "PBEsol": 198.6}, {"member": "bare Ru(0001)", "note": "2p3/2 of Cl, bonded to 3 Ru of the surface; its sort is unchecked against measurements", "r²SCAN": 198.99, "RPBE": 199.06, "PBEsol": 199.11}, {"member": "bare Ta(110)", "note": "2p3/2 of Cl, bonded to 3 Ta of the surface; its sort is unchecked against measurements", "r²SCAN": 199.71, "RPBE": 199.74, "PBEsol": 199.76}, {"member": "bare TiN(100)", "note": "2p3/2 of Cl, bonded to Ti of the surface; its sort is unchecked against measurements", "r²SCAN": 198.03, "RPBE": 198.02, "PBEsol": 197.99}, {"member": "bare W(110)", "note": "2p3/2 of Cl, bonded to 3 W of the surface; its sort is unchecked against measurements", "r²SCAN": 199.64, "RPBE": 199.68, "PBEsol": 199.71}], "agreement": {"margin": 0.1, "all methods": {"on_each_member's_sign": {"agree": 10, "disagree": 0}, "on_each_pair's_order": {"agree": 41, "disagree": 0, "too_close_to_tell": 4}}, "RPBE against r²SCAN": {"on_each_member's_sign": {"agree": 10, "disagree": 0}, "on_each_pair's_order": {"agree": 41, "disagree": 0, "too_close_to_tell": 4}, "mean_difference": 0.052, "mean_absolute_difference_as_percent_of_the_mean_size": 0.0, "mean_absolute_difference_in_changes_between_members_as_percent_of_their_mean_size": 6.3}, "PBEsol against r²SCAN": {"on_each_member's_sign": {"agree": 10, "disagree": 0}, "on_each_pair's_order": {"agree": 41, "disagree": 0, "too_close_to_tell": 4}, "mean_difference": 0.082, "mean_absolute_difference_as_percent_of_the_mean_size": 0.0, "mean_absolute_difference_in_changes_between_members_as_percent_of_their_mean_size": 9.2}}}, {"quantity": "shift from the substrate's own line, of a surface atom that the species has changed, in eV", "methods_and_checks": ["Plane-wave PAW DFT in VASP 6.6.1, as the difference of total energies with and without a core hole, corrected on a surface for the hole's periodic images. Each functional takes the same structure, which r²SCAN+rVV10 in our DFT code relaxed, mostly from a learned potential's proposal. Each element's binding energies are tied to one measured line, so the functionals' agreement on their size shows little, and it's their changes between members that test them. The runs have a frozen core, and on our test molecules r²SCAN's 2p shifts of Al, Si, P and S were on average 6 to 7% larger than all-electron PySCF's, by up to 0.6 eV, and some metals' were off by as large a share or more. A small shift whose initial- and final-state parts nearly cancel can be off by a larger one. A member with unlike atoms of an element gives the sort that its note names. Unless the quantity names an element, that atom can be of another element from one member to the next, as the one that binds comes first. Outside metals each face has its own zero, its vacuum level, so a change of binding energy between faces includes that of their potentials, and spectra wouldn't show it as it stands. Members can differ in their site and coverage, and their own records have the known errors."], "members": [{"member": "bare Al(111)", "note": "2p3/2 of surface Al bonded to 6 Al, and to Cl of the species; its sort is unchecked against measurements", "r²SCAN": 0.38, "RPBE": 0.4, "PBEsol": 0.4}, {"member": "bare Co(0001)", "note": "2p3/2 of surface Co bonded to 9 Co, and to B and Cl of the species; its own record has a doubt; its sort is unchecked against measurements", "r²SCAN": -0.03, "RPBE": -0.07, "PBEsol": -0.08}, {"member": "bare Cu(111)", "note": "2p3/2 of surface Cu bonded to 9 Cu, and to B of the species; its sort is unchecked against measurements", "r²SCAN": 0.16, "RPBE": 0.14, "PBEsol": 0.14}, {"member": "bare Ir(111)", "note": "4f7/2 of surface Ir bonded to 9 Ir, and to B of the species; its sort is unchecked against measurements", "r²SCAN": -0.52, "RPBE": -0.5, "PBEsol": -0.5}, {"member": "bare Mo(110)", "note": "3d5/2 of surface Mo bonded to 10 Mo, and to B of the species; its sort is unchecked against measurements", "r²SCAN": -0.36, "RPBE": -0.37, "PBEsol": -0.38}, {"member": "bare Pt(111)", "note": "4f7/2 of surface Pt bonded to 9 Pt, and to B of the species; its own record has a doubt; its sort is unchecked against measurements", "r²SCAN": 0.2, "RPBE": 0.15, "PBEsol": 0.12}, {"member": "bare Ru(0001)", "note": "3d5/2 of surface Ru bonded to 9 Ru, and to B and Cl of the species; its sort is unchecked against measurements", "r²SCAN": -0.22, "RPBE": -0.21, "PBEsol": -0.2}, {"member": "bare Ta(110)", "note": "4f7/2 of surface Ta bonded to 10 Ta, and to B of the species; its sort is unchecked against measurements", "r²SCAN": 0.39, "RPBE": 0.36, "PBEsol": 0.36}, {"member": "bare TiN(100)", "note": "2p3/2 of surface Ti bonded to 5 N, and to B of the species; its sort is unchecked against measurements", "r²SCAN": -0.05, "RPBE": -0.09, "PBEsol": -0.12}, {"member": "bare W(110)", "note": "4f7/2 of surface W bonded to 10 W, and to B of the species; its sort is unchecked against measurements", "r²SCAN": -0.45, "RPBE": -0.43, "PBEsol": -0.43}, {"member": "bare α-Al₂O₃(0001)", "note": "1s of surface O bonded to 2 Al, and to B of the species; its sort is unchecked against measurements", "r²SCAN": 3.28, "HSE06": 3.32, "PBEsol": 3.15}], "agreement": {"margin": 0.1, "all methods": {"on_each_member's_sign": {"agree": 9, "disagree": 0, "too_close_to_tell": 2}, "on_each_pair's_order": {"agree": 49, "disagree": 0, "too_close_to_tell": 6}}, "PBEsol against r²SCAN": {"on_each_member's_sign": {"agree": 9, "disagree": 0, "too_close_to_tell": 2}, "on_each_pair's_order": {"agree": 49, "disagree": 0, "too_close_to_tell": 6}, "mean_difference": -0.0291, "mean_absolute_difference_as_percent_of_the_mean_size": 7.9, "mean_absolute_difference_in_changes_between_members_as_percent_of_their_mean_size": 6.1}, "RPBE against r²SCAN": {"on_each_member's_sign": {"agree": 8, "disagree": 0, "too_close_to_tell": 2}, "on_each_pair's_order": {"agree": 40, "disagree": 0, "too_close_to_tell": 5}, "mean_difference": -0.012, "mean_absolute_difference_as_percent_of_the_mean_size": 9.4, "mean_absolute_difference_in_changes_between_members_as_percent_of_their_mean_size": 8.2}}}]}